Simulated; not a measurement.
{"formula": "MgAl2VO6", "space_group": "P1", "property": "band gap and magnetic moments under pressure", "method": {"name": "r²SCAN+U (U = 1 eV on V), from cells of slightly less and more volume with the shape and atoms relaxed, at 0 K", "program": "dft", "known_error": "In our tests of r²SCAN on nine mostly stiff crystals without moments, the gap's dE/d ln V was on average 1.0 eV from the measured one and its dE/dP 7 meV per GPa, though a soft crystal's error per GPa can be many times that, and those tests say nothing of a magnet's slopes."}, "notes": ["The remaining notes are on the crystal's structure and ground state.", "r²SCAN+U can choose the wrong magnetic order, or give one to a crystal that really has none.", "A U can give moments to a compound with one d electron that really has none, as it does the metal SrVO₃, and VO₂, whose ions really pair."], "caution": "Some of these results are doubtful; see the notes after them.", "structure": {"cell": {"a": 4.846, "b": 4.913, "c": 5.226, "alpha": 62.06, "beta": 89.72, "gamma": 60.77}, "sites": [["Mg", "1a", 0, 0, 0], ["Al", "1a", 0.2964, 0.4177, 0.8691], ["Al", "1a", 0.7873, 0.4323, 0.3655], ["V", "1a", 0.4945, 0.0099, 0.4767], ["O", "1a", 0.0834, 0.5019, 0.1658], ["O", "1a", 0.2113, 0.9071, 0.6589], ["O", "1a", 0.4263, 0.9114, 0.1669], ["O", "1a", 0.5815, 0.2409, 0.6605], ["O", "1a", 0.6723, 0.2536, 0.1719], ["O", "1a", 0.9081, 0.5393, 0.6516]], "relaxed_in": "r²SCAN+U (U = 1 eV on V)", "starting_structure": "a calculated one from the Alexandria database"}, "values": {"gap_slope_with_pressure_meV_per_GPa": -7.0, "gap_slope_with_log_volume_eV": 1.51, "least_direct_gap_slope_with_log_volume_eV": 0.58, "log_moment_slope_with_log_volume": 0.33, "hydrostatic_bulk_modulus_GPa": 215}, "ground_state": {"method": "r²SCAN+U", "program": "dft", "energy_above_hull_meV_per_atom": 57, "band_gap_eV": 1.4, "magnetic_order": "ferromagnetic"}, "notes_on_the_results": {"notes": ["With 2% less and more volume (steps of 0.02 in ln V), and the shape and atoms relaxed, in the same magnetic order, the pressure changes by +4.50 and −4.12 GPa, which is a bulk modulus of 215 GPa. Each 1% of volume changes a by 0.25%, b by 0.34% and c by 0.33%, and the angles too.", "The r²SCAN+U gap changes by −30 meV when squeezed and by +31 meV when stretched, so dE/d ln V is 1.51 eV and dE/dP is −7.0 meV per GPa.", "The least direct gap changes by −10 meV when squeezed and by +13 meV when stretched, so its dE/d ln V is 0.58 eV and its dE/dP is −2.7 meV per GPa.", "The integral of the spin density's size, which is 0.12 μB per atom, changes by −0.64% when squeezed and by +0.66% when stretched, so d ln m/d ln V is 0.33. The net moment doesn't change.", "A slope of under 1 eV in the volume is within the method's error, so even its sign is unsure."]}, "run_times": {"this_property": ["r²SCAN+U relaxation in a fixed cell, 9 runs (10 atoms, 448 k-points, spin-polarised): from 25 s (1 step) to 88 s (7 steps) on 16 vCPUs (AMD EPYC), summing to 9.1 min.", "r²SCAN+U single point with band energies, 3 runs (10 atoms, 448 k-points, bands at 114 k-points, spin-polarised): 20 to 24 s each on 16 vCPUs (AMD EPYC), summing to 65 s.", "Together these used 2.7 vCPU-hours."]}}